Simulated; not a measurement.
{"formula": "TlTmCdCl6", "space_group": "P-31c", "property": "Bader charges", "method": {"name": "r²SCAN+rVV10, with Bader's analysis of the density", "program": "our DFT code", "known_error": "In our tests on ten compounds of lanthanides with 4f in the core, our DFT code's charge on the lanthanide was 0.03 to 0.08 e higher than VASP's, and no other element's differed by more."}, "notes": ["A Bader charge is not an oxidation state: in a salt it's usually smaller, and in an alloy it also counts how the atoms share the space.", "Our own script averages the atoms' charges, and gives any maximum of the density on a bond between two like atoms of a non-metal or metalloid to those atoms.", "The values leave out spin–orbit coupling.", "The remaining notes are on the crystal's structure and ground state.", "Tm is calculated as trivalent, with its 4f electrons held in the core, so their moment and levels are left out. Its PAW file is pslibrary's, regenerated with an added f projector that was set by agreement with VASP.", "Tm's empty 4f level may really lie below the conduction band, and narrow the gap.", "The gap in r²SCAN+rVV10 is usually too narrow, unless a real 4f level lies inside it.", "The ground state's values with spin–orbit coupling are our DFT code's without it, plus the changes that VASP finds in r²SCAN, since our DFT code can't add it with our PAW files that hold 4f electrons in the core."], "values": {"mean_charges_e": {"Tl": 0.8, "Tm": 2.14, "Cd": 1.24, "Cl": -0.69}, "mean_basin_volumes_Å3": {"Tl": 32.6, "Tm": 13.8, "Cd": 15.9, "Cl": 33.2}}, "structure": {"cell": {"a": 6.812, "c": 13.372}, "sites": [["Tl", "2b", 0, 0, 0], ["Tm", "2c", "1/3", "2/3", 0.25], ["Cd", "2d", "2/3", "1/3", 0.25], ["Cl", "12i", 0.0036, 0.3781, 0.1375]], "relaxed_in": "r²SCAN+rVV10", "starting_structure": "a calculated one from the Alexandria database"}, "ground_state": {"method": "r²SCAN+rVV10", "program": "our DFT code", "energy_above_hull_meV_per_atom": 21, "magnetic_order_without_4f_moments": "none"}, "notes_on_the_results": {"notes": ["The basins leave out 3% of the cell, where the density is under 0.001 electrons per bohr³."]}, "run_times": {"this_property": ["Our DFT code, r²SCAN+rVV10 single point with Bader charges (18 atoms, 75 k-points): 54 s on 4 vCPUs (Intel Xeon)."]}}